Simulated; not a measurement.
{"formula": "CaTi2O5", "space_group": "Pmmn", "property": "Seebeck coefficient against doping and temperature", "of": {"carriers": "electrons"}, "method": {"name": "Boltzmann equation at a constant relaxation time, on HSE06's bands with spin–orbit coupling, as our own script fitted them to its levels and r²SCAN's", "program": "The DFT code and BoltzTraP2 26.3.1", "known_error": "In our only tests with gaps over 1 eV in r²SCAN, on three oxides and TiCoSb, whose gaps reach 2.2 eV, it fell short of all 14 measured coefficients, typically by a third. Our checks add no k-points between the lines that a note describes, so a value can occasionally be off by several times what they show, above all where many bands cross near an edge, as in a supercell."}, "notes": ["Each mass is that of one parabolic band with as many electrons and the same conductivity or Seebeck coefficient.", "While one sign of carrier conducts, the coefficient depends on how the relaxation time changes with energy, and not on its length. The second set of values has scattering in proportion to the density of states, which in doped crystals missed measurements by more, nearly always falling short, and sometimes had the wrong sign.", "The highest power factor is sought among the dopings of 10¹⁷ to 10²¹ per cm³ that give the coefficient the carriers' own sign, and leave the Fermi level within 0.5 eV of the gap.", "Doping only moves the Fermi level in the static crystal's bands, which is crude at 10²¹ per cm³. Phonon drag and polarons are left out, and whether the crystal can be so doped or so heated isn't calculated.", "The remaining notes are on the crystal's structure and ground state.", "In a wide-gap oxide of Ti, V, Nb, Ta, Mo or W, the gap in r²SCAN is typically 0 to 15% below the measured edge of absorption, by our tests."], "caution": "Some of these results are doubtful; see the notes after them.", "structure": {"origin_choice": 2, "cell": {"a": 3.607, "b": 11.599, "c": 4.902}, "sites": [["Ca", "2a", 0.25, 0.25, 0.1376], ["Ti", "4e", 0.25, 0.5982, 0.394], ["O", "2b", 0.25, 0.75, 0.54], ["O", "4e", 0.25, 0.0757, 0.4676], ["O", "4e", 0.25, 0.6271, 0.0525]], "relaxed_in": "r²SCAN", "starting_structure": "a calculated one from the Materials Project"}, "values": {"net_doping_per_cm3": [1e+18, 1e+19, 1e+20, 1e+21], "seebeck_coefficient_microvolt_per_K": {"300 K": [-583, -386, -198, -51], "600 K": [-666, -468, -272, -92], "900 K": [-707, -509, -311, -121]}, "seebeck_coefficient_with_scattering_by_density_of_states_microvolt_per_K": {"300 K": [-528, -332, -152, -44], "600 K": [-629, -431, -240, -78], "900 K": [-678, -480, -284, -103]}, "seebeck_coefficient_by_axis_microvolt_per_K": {"a": {"300 K": [-585, -388, -200, -52], "600 K": [-669, -471, -275, -94], "900 K": [-710, -512, -314, -124]}, "b": {"300 K": [-583, -386, -199, -51], "600 K": [-666, -468, -272, null], "900 K": [-706, -507, -310, null]}, "c": {"300 K": [-532, -334, -140, null], "600 K": [-594, -396, -198, null], "900 K": [-631, -433, -235, null]}}, "conductivity_over_relaxation_time_1e18_per_ohm_m_s": {"300 K": [0.023, 0.23, 2.3, 20], "600 K": [0.022, 0.22, 2.1, 20], "900 K": [0.02, 0.2, 2.0, 19]}, "conductivity_over_relaxation_time_by_axis_1e18_per_ohm_m_s": {"a": {"300 K": [0.037, 0.37, 3.6, 33], "600 K": [0.035, 0.35, 3.5, 32], "900 K": [0.033, 0.33, 3.3, 31]}, "b": {"300 K": [0.031, 0.31, 3.0, 27], "600 K": [0.029, 0.29, 2.8, 26], "900 K": [0.027, 0.27, 2.7, null]}, "c": {"300 K": [0.002, 0.019, 0.16, null], "600 K": [0.0011, 0.011, 0.098, null], "900 K": [0.00073, 0.0073, 0.067, null]}}, "fermi_level_above_the_conduction_band_bottom_eV": {"300 K": [-0.11, -0.05, 0.02, 0.17], "600 K": [-0.28, -0.16, -0.03, 0.17], "900 K": [-0.46, -0.28, -0.09, 0.15]}, "conductivity_mass_in_electron_masses": {"300 K": [1.2, 1.2, 1.2, 1.4], "600 K": [1.3, 1.3, 1.3, 1.4], "900 K": [1.4, 1.4, 1.4, 1.5]}, "seebeck_mass_in_electron_masses": {"300 K": [2.0, 2.0, 2.0, 1.7], "600 K": [1.9, 1.9, 1.9, 1.6], "900 K": [1.7, 1.7, 1.7, 1.5]}, "highest_power_factor_over_relaxation_time_1e10_W_per_m_K2_s": {"300 K": 9.9, "600 K": 21, "900 K": 30}, "doping_at_that_power_factor_per_cm3": {"300 K": 2e+20, "600 K": 4e+20, "900 K": 5e+20}, "seebeck_coefficient_at_that_power_factor_microvolt_per_K": {"300 K": -140, "600 K": -163, "900 K": -170}, "gap_of_these_bands_eV": 4.82}, "ground_state": {"method": "r²SCAN", "program": "dft", "energy_above_hull_meV_per_atom": 24, "magnetic_order": "none"}, "notes_on_the_results": {"notes": ["The bands are r²SCAN's, corrected by a fit to HSE06's own levels at 42 k-points. Near the edges the fit misses a point that is left out of it by about 3 meV, on average.", "The bands have a gap of 4.82 eV, against a gap of 3.53 eV in r²SCAN with spin–orbit coupling.", "Within 0.3 eV of their bottom, the conduction bands have minima at Γ (one valley).", "The sums count the calculated bands' states within 1.2 eV of the band edges, with BoltzTraP2's limit on the Fermi function's argument (fd._FD_XMAX) set to 60. For the second set, our script finds the mean squared velocity at each energy in bins of 0.005 meV, on up to eight randomly shifted k-meshes.", "BoltzTraP2 interpolated the bands from 531 k-points that symmetry leaves distinct, and misses further points near the edges by about 1 meV. The crystal's lattice planes lie up to 11.6 Å apart, so each k-point near a band edge was put on a line of 12 across the zone, at right angles to those planes. As a check, the sums were repeated with lines of half as many, and with a Fourier series that is smoother from one line to the next, each time with other random shifts. That changes the given tables of Seebeck coefficients and conductivities by 5% or less, with a coefficient's size taken as at least 86 μV/K and at most 500. Any that it changes by over 5%, or doesn't give, is null, as is an axis's coefficient wherever its conductivity is. So is any mass or power factor that rests on one, or itself changes by over 10%, or whose best doping isn't settled. The values along an axis are null wherever it conducts under 2% as well as the best, since the fit's errors of a few meV can exceed the bands' own dispersion along it.", "The values without an axis are for grains of all orientations side by side. It can conduct under 5% as well along c as it does at best, so the coefficient there is of little use.", "The remaining notes are on the crystal's structure and ground state.", "The crystal lies 24 meV per atom above another structure of this formula, one built by analogy with a form of CaGe₂O₅, in space group Pbam."]}, "run_times": {"this_property": ["r²SCAN+SOC single point with band energies, 5 runs (16 atoms, 48 k-points): from 13 s (bands at 12 k-points) to 52 s (bands at 65 k-points) on 16 vCPUs (Intel Xeon), summing to 3.1 min.", "Gaussian-process model of a hybrid's correction to the bands, 3 runs: 2 to 3 s each on 4 vCPUs (AMD EPYC), summing to 8 s.", "HSE06+SOC single point with band energies, 3 runs (16 atoms, 30 k-points, light settings): from 94 s to 2.8 min (both of those: bands at 9 k-points) on 16 vCPUs (Intel Xeon), summing to 7.0 min.", "r²SCAN+SOC single point with band energies, 4 runs (16 atoms, 48 k-points): from 31 s to 84 s (both of those: bands at 90 k-points) on 16 vCPUs (Intel Xeon), summing to 3.1 min.", "BoltzTraP2, band interpolation and Boltzmann transport, 3 runs (16 atoms, 15 bands): from 23 s to 30 s (both of those: 531 irreducible k-points) on 4 vCPUs (AMD EPYC), summing to 81 s.", "BoltzTraP2, band interpolation and search for valleys (16 atoms, 15 bands, 175 irreducible k-points): 5 s on 4 vCPUs (AMD EPYC).", "Together these used 3.6 vCPU-hours."]}}